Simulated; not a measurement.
{"formula": "LiBa2Fe2N3", "space_group": "C2/c", "property": "infrared spectrum", "method": {"name": "r²SCAN, from the harmonic vibrations at Γ and the Born charges, with those charges from Berry phases, and with the electronic permittivity in HSE06", "program": "dft", "known_error": "In our tests of r²SCAN on 200 measured infrared and Raman lines of 41 crystals, half of the frequencies were within 1.6% and nine in ten within 7%, soft ones worst, but no intensity was compared with a measurement; none of those tests was on a magnet."}, "notes": ["In our tests HSE06's electronic permittivity was 5% below the measured one in MnO, and 7 to 25% below PBEsol+U's in four oxides.", "By symmetry, the optical modes are 11Ag + 13Bg, seen in Raman spectra alone; and 10Au + 11Bu, seen in infrared spectra alone.", "Only a few kinds of bond are examined in naming a mode's motion, so it may also stretch others.", "The lines are at their harmonic, transverse frequencies. Stability away from Γ wasn't calculated. Intensities are areas, averaged over directions and for a mole of the formula as it's written. A relative one has the largest as 100, and is null where symmetry forbids the line. Brackets give the direction of the field that is absorbed. Only the main shares of the kinetic energy are given.", "The remaining notes are on the crystal's structure and ground state.", "r²SCAN can choose the wrong magnetic order, or give one to a crystal that really has none."], "caution": "The crystal's structure or ground state is in some doubt; see the notes after the results.", "values": {"infrared_active_lines": 21, "strongest_line_cm-1": 572, "its_intensity_km_per_mol": 1575, "total_intensity_km_per_mol": 4956, "highest_polar_longitudinal_frequency_cm-1": 647, "lines": [{"frequency_cm-1": 76, "symmetry": "Ag", "relative_intensity": null, "raman_active": true, "kinetic_energy": "Ba 99%"}, {"frequency_cm-1": 83, "symmetry": "Bg", "relative_intensity": null, "raman_active": true, "kinetic_energy": "Ba 95%"}, {"frequency_cm-1": 85, "symmetry": "Bu (⊥ b)", "relative_intensity": 2, "raman_active": false, "kinetic_energy": "Ba 81%"}, {"frequency_cm-1": 87, "symmetry": "Au (∥ b)", "relative_intensity": 0, "raman_active": false, "kinetic_energy": "Ba 97%"}, {"frequency_cm-1": 94, "symmetry": "Bg", "relative_intensity": null, "raman_active": true, "kinetic_energy": "Ba 93%"}, {"frequency_cm-1": 103, "symmetry": "Bu (⊥ b)", "relative_intensity": 13, "raman_active": false, "kinetic_energy": "Fe 47%, Ba 40%"}, {"frequency_cm-1": 104, "symmetry": "Ag", "relative_intensity": null, "raman_active": true, "kinetic_energy": "Ba 94%"}, {"frequency_cm-1": 113, "symmetry": "Ag", "relative_intensity": null, "raman_active": true, "kinetic_energy": "Ba 93%"}, {"frequency_cm-1": 113, "symmetry": "Bg", "relative_intensity": null, "raman_active": true, "kinetic_energy": "Ba 93%"}, {"frequency_cm-1": 115, "symmetry": "Bu (⊥ b)", "relative_intensity": 15, "raman_active": false, "kinetic_energy": "Fe 44%, Ba 39%"}, {"frequency_cm-1": 116, "symmetry": "Au (∥ b)", "relative_intensity": 0, "raman_active": false, "kinetic_energy": "Ba 97%"}, {"frequency_cm-1": 147, "symmetry": "Bg", "relative_intensity": null, "raman_active": true, "kinetic_energy": "Fe 51%, N 34%"}, {"frequency_cm-1": 157, "symmetry": "Au (∥ b)", "relative_intensity": 23, "raman_active": false, "kinetic_energy": "Fe 56%, Ba 28%, N 16%"}, {"frequency_cm-1": 167, "symmetry": "Au (∥ b)", "relative_intensity": 7, "raman_active": false, "kinetic_energy": "Fe 71%, N 22%"}, {"frequency_cm-1": 169, "symmetry": "Bg", "relative_intensity": null, "raman_active": true, "kinetic_energy": "N 65%, Fe 23%"}, {"frequency_cm-1": 177, "symmetry": "Bu (⊥ b)", "relative_intensity": 0, "raman_active": false, "kinetic_energy": "Fe 67%, N 22%"}, {"frequency_cm-1": 179, "symmetry": "Ag", "relative_intensity": null, "raman_active": true, "kinetic_energy": "Fe 88%"}, {"frequency_cm-1": 182, "symmetry": "Au (∥ b)", "relative_intensity": 4, "raman_active": false, "kinetic_energy": "Fe 90%"}, {"frequency_cm-1": 194, "symmetry": "Ag", "relative_intensity": null, "raman_active": true, "kinetic_energy": "Fe 85%"}, {"frequency_cm-1": 206, "symmetry": "Bg", "relative_intensity": null, "raman_active": true, "kinetic_energy": "Fe 78%, N 21%"}, {"frequency_cm-1": 228, "symmetry": "Bg", "relative_intensity": null, "raman_active": true, "kinetic_energy": "N 70%, Fe 27%"}, {"frequency_cm-1": 231, "symmetry": "Bu (⊥ b)", "relative_intensity": 7, "raman_active": false, "kinetic_energy": "N 92%"}, {"frequency_cm-1": 276, "symmetry": "Ag", "relative_intensity": null, "raman_active": true, "kinetic_energy": "N 54%, Li 40%"}, {"frequency_cm-1": 283, "symmetry": "Bg", "relative_intensity": null, "raman_active": true, "kinetic_energy": "Fe 80%, N 18%"}, {"frequency_cm-1": 285, "symmetry": "Ag", "relative_intensity": null, "raman_active": true, "kinetic_energy": "Fe 71%, N 28%"}, {"frequency_cm-1": 289, "symmetry": "Bu (⊥ b)", "relative_intensity": 0, "raman_active": false, "kinetic_energy": "N 65%, Fe 21%"}, {"frequency_cm-1": 298, "symmetry": "Au (∥ b)", "relative_intensity": 0, "raman_active": false, "kinetic_energy": "Li 88%"}, {"frequency_cm-1": 314, "symmetry": "Bg", "relative_intensity": null, "raman_active": true, "kinetic_energy": "Li 93%"}, {"frequency_cm-1": 318, "symmetry": "Bu (⊥ b)", "relative_intensity": 8, "raman_active": false, "kinetic_energy": "Li 94%"}, {"frequency_cm-1": 331, "symmetry": "Ag", "relative_intensity": null, "raman_active": true, "kinetic_energy": "Li 54%, N 44%"}, {"frequency_cm-1": 364, "symmetry": "Au (∥ b)", "relative_intensity": 3, "raman_active": false, "kinetic_energy": "N 86%"}, {"frequency_cm-1": 452, "symmetry": "Bg", "relative_intensity": null, "raman_active": true, "kinetic_energy": "N 86%", "motion": "stretches Fe–N"}, {"frequency_cm-1": 458, "symmetry": "Ag", "relative_intensity": null, "raman_active": true, "kinetic_energy": "N 85%", "motion": "stretches Fe–N"}, {"frequency_cm-1": 464, "symmetry": "Bu (⊥ b)", "relative_intensity": 67, "raman_active": false, "kinetic_energy": "N 84%", "motion": "stretches Fe–N"}, {"frequency_cm-1": 471, "symmetry": "Au (∥ b)", "relative_intensity": 0, "raman_active": false, "kinetic_energy": "N 94%", "motion": "stretches Fe–N"}, {"frequency_cm-1": 536, "symmetry": "Au (∥ b)", "relative_intensity": 0, "raman_active": false, "kinetic_energy": "N 85%", "motion": "stretches Fe–N"}, {"frequency_cm-1": 553, "symmetry": "Bu (⊥ b)", "relative_intensity": 14, "raman_active": false, "kinetic_energy": "N 74%, Fe 22%", "motion": "stretches Fe–N"}, {"frequency_cm-1": 564, "symmetry": "Ag", "relative_intensity": null, "raman_active": true, "kinetic_energy": "N 72%, Fe 28%", "motion": "stretches Fe–N"}, {"frequency_cm-1": 569, "symmetry": "Bg", "relative_intensity": null, "raman_active": true, "kinetic_energy": "N 95%", "motion": "stretches Fe–N"}, {"frequency_cm-1": 572, "symmetry": "Au (∥ b)", "relative_intensity": 100, "raman_active": false, "kinetic_energy": "N 72%, Fe 28%", "motion": "stretches Fe–N"}, {"frequency_cm-1": 589, "symmetry": "Bu (⊥ b)", "relative_intensity": 19, "raman_active": false, "kinetic_energy": "N 79%", "motion": "stretches Fe–N"}, {"frequency_cm-1": 592, "symmetry": "Bg", "relative_intensity": null, "raman_active": true, "kinetic_energy": "Li 73%, N 26%", "motion": "stretches Li–N"}, {"frequency_cm-1": 597, "symmetry": "Bu (⊥ b)", "relative_intensity": 29, "raman_active": false, "kinetic_energy": "Li 68%, N 29%", "motion": "stretches Li–N"}, {"frequency_cm-1": 614, "symmetry": "Bg", "relative_intensity": null, "raman_active": true, "kinetic_energy": "N 73%, Fe 17%", "motion": "stretches Fe–N"}, {"frequency_cm-1": 616, "symmetry": "Ag", "relative_intensity": null, "raman_active": true, "kinetic_energy": "N 98%", "motion": "stretches Fe–N"}]}, "structure": {"cell": {"a": 6.877, "b": 11.785, "c": 6.779, "beta": 92.52}, "sites": [["Li", "4e", 0, 0.187, 0.25], ["Ba", "8f", 0.2461, 0.0689, 0.9018], ["Fe", "8f", 0.1347, 0.294, 0.6069], ["N", "4e", 0, 0.5991, 0.25], ["N", "8f", 0.1368, 0.1449, 0.5017]], "relaxed_in": "r²SCAN", "starting_structure": "a calculated one from the Materials Project"}, "ground_state": {"method": "r²SCAN", "program": "dft", "energy_above_hull_meV_per_atom": 0, "magnetic_order": "antiferromagnetic"}, "notes_on_the_results": {"notes": ["The Born charges, as means over directions and each element's atoms, are 1.09 for Li, 2.85 for Ba, 0.08 for Fe and −2.32 for N. A line's dipole needn't follow from the mean Born charges, since their principal values run from 0.67 to 1.74 for Li, from 2.32 to 3.65 for Ba, from −1.68 to 1.46 for Fe and from −3.27 to −1.13 for N.", "The remaining notes are on the crystal's structure and ground state.", "Without a U, the gap in r²SCAN of a compound with moments on an open d shell can be several times too narrow."]}, "run_times": {"this_property": ["r²SCAN finite-difference Γ-point phonons with their ground state (16 atoms, 144 k-points, spin-polarised): 15 min on 16 vCPUs (AMD EPYC).", "r²SCAN single point with Berry-phase polarisation, 25 runs (16 atoms, 6×6×6 k-mesh, spin-polarised): 36 to 71 s each on 16 vCPUs, summing to 20 min.", "HSE06 single point (16 atoms, 32 k-points, spin-polarised): 68 s on 16 vCPUs (AMD EPYC).", "HSE06 DFPT permittivity and Born charges with their ground state (16 atoms, 32 k-points, further k-points of its own for the field's response, spin-polarised): 6.9 min on 32 vCPUs (AMD EPYC).", "Together these used 13 vCPU-hours."]}}